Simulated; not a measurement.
{"film": "borosilicate glass with four B to 15 Si", "guest": "Rh", "method": "Plane-wave PAW DFT in our DFT code, at Γ, in fixed periodic cells with one added atom of the guest. Many starts were proposed by a learned potential, and r²SCAN found every structure here, with a cutoff of 330 eV, coarse grids and a held total spin. Energies are single points at those structures, with a free spin and the program's search for lower electronic states, in r²SCAN, r²SCAN+rVV10 and PBEsol at 570 eV, and in HSE06 and DD-PBE0 at 510 eV. (The cutoffs are smooth, and the program's warnings quote their upper ends, 10% higher.) Another method may prefer another site, spin or path than r²SCAN's. DD-PBE0 is PBE0 with 1/ε∞ of exact exchange, here 0.47. A full shell with a wide gap was tested for a magnetic state only in r²SCAN. There is no spin–orbit coupling, and no thermal or zero-point term. A cell's highest filled and lowest empty Kohn–Sham levels are given where they lie at the guest, shifted for its images, which can put them outside the gap.", "cells": "The film is modelled by 5 periodic cells, with no surface, which were chosen from 12 for a low energy and a wide gap. Each was built from chosen groups, with no dangling bond, by Wooten, Winer and Weaire's bond switching on our own rough springs, at a chosen 2.12 g/cm³, so its chemistry is assumed, and a deposited film has more defects. The learned potential PET-MAD-S 1.6 then relaxed each, with or without a brief anneal, and kept whichever of 40 or more local disturbances lowered it, and r²SCAN+rVV10 relaxed it to zero stress. This record uses 2 of them.", "check_against_measurements": "We found no measured energy of solution or charge level to check these against. Ten ions' bonds in silica, two silicate glasses and As₂Se₃ were a mean of 3.7% from those in X-ray absorption, and mostly too long, which missed our mark of 3%. The measured ions have compensating charges nearby, which these lack, and six are in a glass of another composition.", "known_errors": "Cells scatter by a median 0.14 eV, and in 10 trials another seed's first search moved the stablest energy by a mean of 0.15 eV (each about 6% of a typical one), and at worst by 0.65 eV. In cells four times as large, 9 energies at charge +1 moved by a mean of 0.02 eV (about 1%), 16 at +2 by 0.10 eV (2%), and 10 at higher charges by 0.25 eV (5%), and at worst by 0.53 eV. About a tenth of charged sites have a potential that is centred away from the guest, and can be further off. VASP's r²SCAN, at the same structures, differed from 21 energies of solution by a mean of 0.04 eV (1.5%). A search twice as hard found a site over 0.1 eV lower for 16 of 81 charges, and ended that much higher for 3. Real films have rarer and deeper sites, and other defects, than a few small cells do, and their density may differ.", "film_alone": {"atoms_in_a_cell": {"Si": 30, "B": 8, "O": 72}, "density_g_per_cm3": 2.11, "r²SCAN_permittivity_at_Γ_as_a_median_of_three_cells": {"static": 3.62, "optical": 2.11}, "gap_at_Γ_eV": {"r²SCAN": 6.36, "r²SCAN+rVV10": 6.22, "PBEsol": 5.68, "HSE06": 7.48, "DD-PBE0": 10.54}}, "definitions": "An energy of solution is that of moving one atom from its own crystal (fcc Rh, relaxed in each semilocal method on a dense mesh), or from the vacuum, to the lowest site found in a cell. Any electrons go to or from the middle of that method's gap. A real contact sets another Fermi level, and each eV higher adds the charge × 1 eV, so a negative energy needn't mean that the metal dissolves. A charge is the whole cell's, and needn't be the guest's oxidation state. Its images are corrected by Kumagai and Oba's scheme. Charges from −1 to +3 were tried. A learned potential relaxed over 100 starts in a cell, in its voids and its bonds, and at each charge r²SCAN relaxed the lowest few and some others. The guest replaces no atom, so a slow reaction with the film could end lower. A charge has values only if r²SCAN leaves no loose electron, hole or spin in the film in at least half of the cells, though the film's own bonds may take up or give a pair of electrons. A level under 0 or over the gap lies in a band. Two of the film's atoms count as bonded up to 0.33 Å over their covalent radii's sum, unless both are Si, Ge, B or P and they share two or more N, O or C neighbours. A bond is listed as broken or made only if their distance also changes by over 0.5 Å, and a metal's contacts with metals, Si or Ge aren't listed.", "stablest_charge_at_mid-gap": {"r²SCAN": "+1", "r²SCAN+rVV10": "+1", "PBEsol": "0", "HSE06": "+1", "DD-PBE0": "+1"}, "its_mean_energy_of_solution_eV": {"from_its_crystal": {"r²SCAN": 3.85, "r²SCAN+rVV10": 3.82, "PBEsol": 4.37}, "from_the_free_atom": {"r²SCAN": -1.56, "r²SCAN+rVV10": -1.96, "PBEsol": -2.3, "HSE06": -1.41, "DD-PBE0": -1.9}}, "references'_moments_μB": {"the_free_atom": 3.0}, "mean_charge_levels_over_the_valence_edge_eV": {"r²SCAN": {"+3/+2": -1.4, "+2/+1": 0.52, "+1/0": 3.23, "0/−1": 4.22}, "r²SCAN+rVV10": {"+3/+2": -1.34, "+2/+1": 0.53, "+1/0": 3.23, "0/−1": 4.19}, "PBEsol": {"+3/+2": -0.92, "+2/+1": 0.69, "+1/0": 2.22, "0/−1": 3.49}, "HSE06": {"+3/+2": -0.79, "+2/+1": 1.31, "+1/0": 4.25, "0/−1": 5.33}, "DD-PBE0": {"+3/+2": 0.49, "+2/+1": 2.99, "+1/0": 6.71, "0/−1": 7.7}}, "methods_agree_on": {"the_stablest_charge": false, "the_sign_from_its_crystal": true, "the_sign_from_the_free_atom": true}, "by_charge": {"−1": {"mean_from_its_crystal_eV": {"r²SCAN": 4.94, "r²SCAN+rVV10": 5.02, "PBEsol": 5.02}, "mean_from_the_free_atom_eV": {"r²SCAN": -0.47, "r²SCAN+rVV10": -0.76, "PBEsol": -1.66, "HSE06": 0.68, "DD-PBE0": 1.97}, "r²SCAN_lowest_sites": {"cell 1": {"from_its_crystal_eV": 4.87, "charge_correction_in_that_eV": 0.4, "film's_bonds_changed": {"broken": {"Si–O": 1}}, "neighbours_Å": "O 2.01, B 2.03, Si 2.19, O 2.24", "guest's_Bader_charge_e": -0.42, "cell's_moment_μB": 0, "highest_filled_level": {"over_the_film's_valence_edge_eV": 4.12, "share_on_the_guest": 0.82}, "lowest_empty_level": {"over_the_film's_valence_edge_eV": 6.93, "share_on_the_guest": 0.35}, "atoms_within_3.6_Å_of_the_guest_xyz": "O 1.61 -0.98 0.71; B -0.66 -0.34 -1.89; Si -0.69 -1.83 0.99; O -1.71 0.56 -1.32; O 0.08 0.37 -2.89; O -1.04 -1.66 -2.18; Si 2.80 -1.47 -0.22; O -0.49 -1.71 2.62; O -2.30 -2.18 0.82; O 0.00 -3.25 0.53; O 2.50 -1.48 -1.80"}, "cell 2": {"from_its_crystal_eV": 5.0, "charge_correction_in_that_eV": 0.41, "film's_bonds_changed": {"broken": {"B–O": 1}}, "neighbours_Å": "B 1.94, O 1.99, B 2.15, O 2.31", "guest's_Bader_charge_e": -0.0, "cell's_moment_μB": 0, "highest_filled_level": {"over_the_film's_valence_edge_eV": 4.26, "share_on_the_guest": 0.75}, "lowest_empty_level": {"over_the_film's_valence_edge_eV": 6.98, "share_on_the_guest": 0.31}, "atoms_within_3.6_Å_of_the_guest_xyz": "B 1.80 0.71 0.10; O -0.64 1.89 -0.03; B -0.80 -0.50 1.94; O 0.71 -2.10 -0.67; O -2.12 -0.91 1.48; O 2.39 1.04 -1.11; O -1.05 -1.30 -2.42; Si 0.48 -1.82 -2.29; O -0.81 0.65 2.78; O -0.06 -1.60 2.52; O 2.56 1.10 1.17; B 1.92 -2.47 -0.09; Si 1.84 0.86 -2.61; O 1.52 -0.73 -2.87; Si -0.21 3.38 -0.21; O 2.17 -2.34 1.23; O 0.52 1.71 -2.98; Si 1.52 -1.76 2.61"}}}, "0": {"mean_from_its_crystal_eV": {"r²SCAN": 3.9, "r²SCAN+rVV10": 3.94, "PBEsol": 4.37}, "mean_from_the_free_atom_eV": {"r²SCAN": -1.51, "r²SCAN+rVV10": -1.85, "PBEsol": -2.3, "HSE06": -0.91, "DD-PBE0": -0.46}, "r²SCAN_lowest_sites": {"cell 1": {"from_its_crystal_eV": 3.92, "film's_bonds_changed": "none", "neighbours_Å": "O 2.08, B 2.12, O 2.16", "guest's_Bader_charge_e": 0.19, "cell's_moment_μB": 1.0, "guest's_Hirshfeld_moment_μB": 0.98, "highest_filled_level": {"over_the_film's_valence_edge_eV": 3.28, "share_on_the_guest": 0.84}, "lowest_empty_level": {"over_the_film's_valence_edge_eV": 4.64, "share_on_the_guest": 0.85}, "atoms_within_3.6_Å_of_the_guest_xyz": "O 0.97 1.81 0.29; B 0.98 1.50 -1.14; O -1.12 -1.80 -0.41; O -0.01 2.10 -1.95; B -0.67 -2.32 -1.63; O 2.25 1.34 -1.70; Si 0.49 2.74 1.54; Si -1.65 -2.54 0.97; O -0.43 -2.60 2.02; O -1.04 -1.67 -2.75; O 0.67 1.90 2.91"}, "cell 2": {"from_its_crystal_eV": 3.87, "film's_bonds_changed": "none", "neighbours_Å": "B 2.12, O 2.13, B 2.18, O 2.29, O 2.31", "guest's_Bader_charge_e": 0.25, "cell's_moment_μB": 1.0, "guest's_Hirshfeld_moment_μB": 0.93, "highest_filled_level": {"over_the_film's_valence_edge_eV": 2.72, "share_on_the_guest": 0.82}, "lowest_empty_level": {"over_the_film's_valence_edge_eV": 4.41, "share_on_the_guest": 0.8}, "atoms_within_3.6_Å_of_the_guest_xyz": "B 1.60 1.38 0.00; O 0.34 2.10 0.10; B -1.04 -0.23 1.90; O 0.77 -1.90 -1.02; O -0.03 -1.23 1.96; O -2.30 -0.65 1.47; O 2.22 1.34 -1.24; O -0.96 -0.94 -2.66; B 2.00 -2.22 -0.44; O -0.95 0.87 2.73; Si 0.55 -1.55 -2.62; O 2.47 1.53 1.07; Si 1.56 -1.47 2.25; O 2.23 -2.04 0.88; Si 1.79 1.18 -2.77; O 1.60 -0.42 -3.10"}}}, "+1": {"mean_from_its_crystal_eV": {"r²SCAN": 3.85, "r²SCAN+rVV10": 3.82, "PBEsol": 4.99}, "mean_from_the_free_atom_eV": {"r²SCAN": -1.56, "r²SCAN+rVV10": -1.96, "PBEsol": -1.69, "HSE06": -1.41, "DD-PBE0": -1.9}, "r²SCAN_lowest_sites": {"cell 1": {"from_its_crystal_eV": 3.91, "charge_correction_in_that_eV": 0.4, "film's_bonds_changed": "none", "neighbours_Å": "O 2.22, O 2.31, O 2.34, O 2.50, B 2.59", "guest's_Bader_charge_e": 0.75, "cell's_moment_μB": 2.0, "guest's_Hirshfeld_moment_μB": 1.8, "highest_filled_level": {"over_the_film's_valence_edge_eV": 1.03, "share_on_the_guest": 0.89}, "lowest_empty_level": {"over_the_film's_valence_edge_eV": 3.08, "share_on_the_guest": 0.88}, "atoms_within_3.6_Å_of_the_guest_xyz": "O 1.34 -1.27 1.23; O 1.48 0.98 -1.48; O -0.88 1.83 -1.16; O -0.26 -1.83 -1.68; B -0.83 -2.39 -0.55; Si 0.58 2.32 -1.71; O -2.17 -2.18 -0.39; O -0.12 -3.19 0.30; O 1.75 0.89 2.55; Si 1.32 -2.91 0.95; Si 2.42 -0.52 2.25; O -1.97 2.68 1.09; Si -2.07 2.79 -0.52; Si 2.94 0.44 -2.00"}, "cell 2": {"from_its_crystal_eV": 3.79, "charge_correction_in_that_eV": 0.41, "film's_bonds_changed": "none", "neighbours_Å": "O 2.38, O 2.39, O 2.53, O 2.55, O 2.61", "guest's_Bader_charge_e": 0.76, "cell's_moment_μB": 2.0, "guest's_Hirshfeld_moment_μB": 1.83, "highest_filled_level": {"over_the_film's_valence_edge_eV": 1.4, "share_on_the_guest": 0.92}, "lowest_empty_level": {"over_the_film's_valence_edge_eV": 3.4, "share_on_the_guest": 0.89}, "atoms_within_3.6_Å_of_the_guest_xyz": "O -1.29 -0.99 1.74; O 1.64 -1.31 1.15; O -1.58 -1.95 -0.33; O -1.02 1.63 -1.68; O 1.58 1.25 -1.66; B -1.76 -2.08 1.03; O 2.70 1.01 0.93; Si 2.98 -0.54 0.60; Si 0.42 2.21 -2.25; O 3.00 -0.79 -1.00; B -2.51 -1.87 -1.33; B 1.52 -2.64 1.52; Si 2.70 0.21 -2.25; O -1.20 1.32 3.05; O -2.59 2.20 1.06; Si -1.77 -0.19 3.09"}}}, "+2": {"mean_from_its_crystal_eV": {"r²SCAN": 6.51, "r²SCAN+rVV10": 6.41, "PBEsol": 7.13}, "mean_from_the_free_atom_eV": {"r²SCAN": 1.1, "r²SCAN+rVV10": 0.62, "PBEsol": 0.46, "HSE06": 1.02, "DD-PBE0": 0.37}, "r²SCAN_lowest_sites": {"cell 1": {"from_its_crystal_eV": 6.43, "charge_correction_in_that_eV": 1.64, "film's_bonds_changed": "none", "neighbours_Å": "O 2.04, O 2.10, O 2.11, O 2.12, O 2.40", "guest's_Bader_charge_e": 1.11, "cell's_moment_μB": 1.0, "guest's_Hirshfeld_moment_μB": 0.88, "highest_filled_level": {"over_the_film's_valence_edge_eV": -1.46, "share_on_the_guest": 0.79}, "lowest_empty_level": {"over_the_film's_valence_edge_eV": 0.7, "share_on_the_guest": 0.81}, "atoms_within_3.6_Å_of_the_guest_xyz": "O -1.22 -1.63 0.11; O 1.31 1.60 0.36; O 0.92 -1.79 -0.63; O -1.15 1.61 0.76; O -0.19 0.27 -2.37; B -0.23 -2.53 -0.30; Si 0.24 2.11 1.51; B -1.95 2.38 -0.15; O 0.45 1.25 2.84; O -2.65 -0.40 -1.65; Si -2.83 -1.37 -0.38; O 2.30 1.15 -1.95; Si 1.37 0.27 -2.92; B 1.68 -2.17 -1.82; O -1.40 2.66 -1.35; Si 2.42 2.18 -0.74; Si -1.74 0.05 -2.94; O 1.88 -1.25 -2.76"}, "cell 2": {"from_its_crystal_eV": 6.59, "charge_correction_in_that_eV": 1.71, "film's_bonds_changed": "none", "neighbours_Å": "O 2.17, O 2.23, O 2.26, O 2.33, O 2.41", "guest's_Bader_charge_e": 1.27, "cell's_moment_μB": 3.0, "guest's_Hirshfeld_moment_μB": 2.43, "lowest_empty_level": {"over_the_film's_valence_edge_eV": -0.11, "share_on_the_guest": 0.78}, "atoms_within_3.6_Å_of_the_guest_xyz": "O -2.14 0.33 0.08; O 1.98 0.65 0.80; O 1.17 -1.46 -1.27; O -0.36 -2.21 0.66; O 0.17 0.40 2.37; O -1.38 0.13 -2.37; O -1.08 2.67 0.41; Si 0.90 -2.77 -0.29; Si -2.24 1.71 1.04; Si 1.81 0.35 2.41; B 2.91 1.12 -0.14; Si -2.75 0.19 -1.49; O 3.09 0.37 -1.25; Si 2.59 -0.95 -2.03; B -0.83 0.92 3.22; O -1.96 1.36 2.59"}}}, "+3": {"mean_from_its_crystal_eV": {"r²SCAN": 11.09, "r²SCAN+rVV10": 10.86, "PBEsol": 10.9}, "mean_from_the_free_atom_eV": {"r²SCAN": 5.68, "r²SCAN+rVV10": 5.07, "PBEsol": 4.22, "HSE06": 5.56, "DD-PBE0": 5.15}, "r²SCAN_lowest_sites": {"cell 1": {"from_its_crystal_eV": 11.2, "charge_correction_in_that_eV": 3.7, "film's_bonds_changed": "none", "neighbours_Å": "O 2.04, O 2.05, O 2.07, O 2.08, O 2.10, O 2.11", "guest's_Bader_charge_e": 1.38, "cell's_moment_μB": 0, "lowest_empty_level": {"over_the_film's_valence_edge_eV": -1.16, "share_on_the_guest": 0.61}, "atoms_within_3.6_Å_of_the_guest_xyz": "O 0.66 -0.67 -1.81; O -0.71 1.05 1.61; O -1.64 -0.88 -0.91; O 1.67 0.80 0.94; O -0.75 1.89 -0.53; O -0.18 -1.96 0.74; B -1.42 1.93 0.72; Si -0.89 -0.69 -2.44; Si -1.86 -1.97 0.39; Si 0.82 1.39 2.26; B 0.75 -2.98 0.31; O 1.91 -2.48 -0.13; O -1.23 0.80 -2.89; O 3.01 0.32 -1.16; Si 2.94 1.45 -0.04; Si 2.31 -0.60 -2.26; O -2.71 -1.20 1.50; Si -1.48 2.19 -2.08"}, "cell 2": {"from_its_crystal_eV": 10.98, "charge_correction_in_that_eV": 3.63, "film's_bonds_changed": "none", "neighbours_Å": "O 2.07, O 2.08, O 2.09, O 2.10, O 2.16, O 2.23", "guest's_Bader_charge_e": 1.42, "cell's_moment_μB": 0, "lowest_empty_level": {"over_the_film's_valence_edge_eV": -1.31, "share_on_the_guest": 0.62}, "atoms_within_3.6_Å_of_the_guest_xyz": "O -1.01 1.66 -0.71; O 0.85 -1.40 1.27; O -1.24 0.75 1.51; O 1.69 0.86 0.89; O 1.34 -0.42 -1.64; O -1.63 -1.11 -1.04; Si 2.10 -0.44 1.91; Si -1.72 2.20 0.75; B -1.19 1.67 -2.13; Si 1.43 1.06 -2.49; Si -0.41 -2.17 2.13; O -1.54 -2.49 1.06; O 1.92 2.11 -1.40; O -0.10 1.42 -2.88; B -1.47 0.23 2.86; Si -2.68 -1.84 0.13; O 0.29 -2.73 -1.78; Si 2.50 2.17 0.09; Si -1.12 -2.14 -2.35; O -0.97 -1.00 3.12; Si 1.65 -1.99 -2.30"}}}}, "run_times": ["the guest's starting places, by geometry alone, 2 runs: 18 to 20 s each on 4 vCPUs (Intel Xeon).", "relaxations with a learned potential, and not DFT, 20 runs (111 atoms): 7 to 26 s each on one shared H100.", "relaxations at each charge, in r²SCAN at the searches' cutoff, in our DFT code, 2 runs (111 atoms): 415 to 457 s each on one H100.", "single points in r²SCAN, then r²SCAN+rVV10, then PBEsol, with the search for lower states, in our DFT code, 12 runs (110 to 111 atoms): 58 to 1,075 s each on 8 vCPUs (AMD EPYC, AMD EPYC 9755, Intel Xeon).", "single points in HSE06, then DD-PBE0, with the search for lower states, in our DFT code, 2 runs (110 atoms): 16 to 19 s each on one H200.", "single points in HSE06, then DD-PBE0, with the search for lower states, in our DFT code, 10 runs (111 atoms): 29 to 46 s each on one H100.", "relaxations of the film with the guest taken out, in r²SCAN at the searches' cutoff, in our DFT code, 2 runs (110 atoms): 419 to 1,323 s each on 4 vCPUs (AMD EPYC 9755, Intel Xeon).", "relaxations at each charge, in r²SCAN at the searches' cutoff, in our DFT code (111 atoms): 1,989 s on 4 vCPUs (AMD EPYC 9755).", "the free atom in r²SCAN, in our DFT code (1 atoms): 34 s on 8 vCPUs (AMD EPYC).", "the free atom in r²SCAN+rVV10, in our DFT code (1 atoms): 91 s on 8 vCPUs (Intel Xeon).", "the free atom in PBEsol, in our DFT code (1 atoms): 21 s on 8 vCPUs (AMD EPYC).", "the free atom in HSE06, in our DFT code (1 atoms): 59 s on 8 vCPUs (Intel Xeon).", "the free atom in DD-PBE0, in our DFT code (1 atoms): 75 s on 8 vCPUs (AMD EPYC).", "the guest's own crystal, relaxed in r²SCAN, in our DFT code (1 atoms): 12 s on 8 vCPUs (AMD EPYC).", "the guest's own crystal, relaxed in r²SCAN+rVV10, in our DFT code (1 atoms): 25 s on 8 vCPUs (Intel Xeon).", "the guest's own crystal, relaxed in PBEsol, in our DFT code (1 atoms): 13 s on 8 vCPUs (AMD EPYC)."]}